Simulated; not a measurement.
{"material": "amorphous As₂₉Ge₂₃S₂₄Se₂₄", "nominal_atomic_percent": {"As": 29.0, "Ge": 23.0, "S": 24.0, "Se": 24.0}, "how_its_cells_were_made": "A learned potential (a NEP) cooled 6 melts of about 100 atoms (starting temperature 1200 K) at 0.7 K/ps, under 0.3 GPa, and another, PET-MAD, annealed them. VASP, in r²SCAN+rVV10 without spin, then relaxed each glass's atoms and volume at 0 K. The melts were cooled under a load, which was chosen to bring six trial glasses near their measured densities. So fast a quench leaves more disorder than a real glass has, and the composition may really crystallise or unmix.", "cell": "Number 1 of 6. One cell's values scatter about the glass's.", "atoms_in_the_cell": {"As": 28, "Ge": 22, "S": 23, "Se": 23}, "structure": {"method": "A learned potential's quench, last relaxed in r²SCAN+rVV10 by our DFT code.", "cubic_cell_side_angstrom": 13.688, "positions_angstrom": {"As": [[1.51, 3.37, 2.96], [9.16, 9.31, 5.7], [2.16, 6.31, 5.24], [6.79, 10.17, 6.18], [2.69, 12.32, 13.61], [2.37, 8.63, 12.92], [0.77, 5.37, 9.13], [1.49, 3.06, 5.41], [10.61, 11.25, 6.12], [0.32, 6.41, 6.9], [11.95, 4.27, 2.61], [0.39, 1.97, 10.9], [7.98, 4.63, 3.02], [9.77, 11.6, 2.14], [7.57, 12.43, 1.72], [12.53, 4.67, 5.93], [11.92, 3.55, 8.08], [10.73, 6.42, 5.78], [5.9, 7.78, 6.31], [4.17, 0.49, 12.81], [13.23, 1.9, 2.81], [10.78, 12.68, 4.08], [8.49, 5.9, 6.79], [10.44, 10.43, 12.66], [10.33, 7.81, 1.89], [8.64, 3.71, 8.06], [0.61, 2.96, 8.55], [4.16, 10.57, 12.56]], "Ge": [[10.07, 5.97, 3.45], [3.29, 0.09, 3.0], [3.44, 8.08, 6.51], [1.99, 0.61, 5.54], [7.1, 0.7, 8.0], [7.87, 6.51, 10.19], [0.8, 9.19, 3.21], [4.05, 6.57, 9.85], [9.18, 9.47, 3.28], [5.27, 5.96, 13.3], [9.83, 3.05, 2.63], [9.34, 12.7, 10.17], [8.89, 0.39, 4.71], [12.91, 10.58, 13.21], [3.51, 3.31, 11.31], [0.62, 10.93, 6.83], [2.52, 7.49, 1.53], [12.55, 11.39, 9.97], [5.79, 12.03, 10.1], [11.8, 2.41, 13.53], [6.79, 9.11, 3.0], [8.37, 7.31, 0.48]], "S": [[13.53, 1.26, 0.68], [3.13, 9.21, 2.71], [7.64, 5.19, 0.84], [3.48, 1.14, 10.74], [7.86, 4.3, 10.11], [0.4, 7.21, 1.97], [9.0, 7.33, 8.46], [8.23, 0.96, 9.94], [11.84, 2.27, 11.32], [0.24, 10.04, 8.84], [4.17, 0.19, 5.08], [3.88, 10.87, 10.34], [1.41, 3.71, 12.04], [2.82, 7.99, 8.69], [4.25, 12.3, 1.63], [11.02, 9.83, 10.56], [1.19, 13.29, 3.66], [3.93, 4.4, 9.33], [5.95, 7.7, 10.15], [5.96, 10.81, 4.2], [5.21, 13.25, 8.32], [9.91, 12.64, 12.34], [8.35, 13.12, 6.66]], "Se": [[12.07, 5.46, 9.53], [9.28, 7.26, 11.97], [0.11, 8.59, 12.14], [9.95, 2.49, 5.0], [6.54, 8.87, 0.61], [12.01, 4.72, 0.28], [3.8, 5.56, 1.56], [5.33, 3.52, 12.73], [11.32, 13.1, 8.89], [7.14, 0.6, 3.15], [7.86, 10.86, 9.67], [2.8, 10.38, 6.06], [6.17, 12.87, 12.29], [3.5, 4.34, 5.8], [12.62, 10.11, 5.32], [13.47, 11.01, 1.72], [3.34, 2.18, 1.94], [0.8, 13.3, 7.35], [9.82, 1.5, 0.83], [0.02, 12.36, 11.8], [5.87, 7.14, 4.02], [2.86, 6.52, 11.91], [6.59, 2.8, 7.08]]}}, "density": {"method": "The volume that VASP's r²SCAN+rVV10 gave after the learned potential's quench.", "known_error": "It was about 4% under the measured density in 32 chalcogenide glasses and films.", "g_per_cm3": 4.05}, "thermal_conductivity": {"method": "Calculated by the harmonic theory of Allen and Feldman, in r²SCAN+rVV10 without spin, by our plane-wave PAW DFT code. That relaxed the cell's atoms again at its volume, to 0.003 eV/Å, and found its force constants by perturbation theory, at 300 eV and Γ. They were interpolated to 4×4×4 wavevectors. The long-ranged forces of the Born charges are left out in this cell, where the filled and empty levels at that k-point, which may be a defect's, lie within 0.5 eV, and the levels there are smeared by 0.05 eV. A mode's diffusivity sums its couplings to the others by the heat flux, and we gave that sum's delta function a Gaussian's standard deviation of 0.52 meV, which is four spacings of the lower half of the modes. The modes have Bose–Einstein statistics, and the structure is frozen at every temperature. Anharmonicity, the long free paths of sound waves, any electrons' heat and a film's interfaces are left out.", "known_error": "It usually reads low, and it failed its check on changes. For about 35 chalcogenide glasses and films at room temperature, it gave a median of about 0.75 of the measured value, and 0.6 to 1.15 for eight in ten. Most bulk selenides read about 0.7, as did Ge₂Sb₂Te₅, the best-measured film, while one laboratory's films and two Te-rich glasses mostly read high. It followed the changes among bulk Ge–Ga–Se glasses, but among like tellurides it did worse than assuming none. Other temperatures are unchecked, and many such glasses soften or crystallise below 600 K.", "at_300_k_w_per_m_k": 0.18, "along_x_y_and_z_at_300_k_w_per_m_k": [0.184, 0.164, 0.191], "by_temperature_w_per_m_k": {"100 K": 0.159, "150 K": 0.17, "200 K": 0.175, "250 K": 0.178, "300 K": 0.18, "400 K": 0.181, "500 K": 0.182, "600 K": 0.182}}, "run_times": ["r²SCAN+rVV10 relaxation, perturbation theory and Allen–Feldman sums in our DFT code (96 atoms): 721 s on 16 vCPUs (AMD EPYC)."]}